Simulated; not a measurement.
{"formula": "Sr2In7Ga", "space_group": "P-4m2", "property": "plasma frequency and Fermi velocity", "method": {"name": "r²SCAN", "program": "The DFT code and BoltzTraP2 26.3.1", "known_error": "In our tests on 28 metals, its plasma frequencies missed the measured ones by 13% in the median and were mostly too high, most of all in the magnets Fe and FeSn, at 1.7 and 2.6 times the measured."}, "notes": ["BoltzTraP2 interpolated the bands from 3200 irreducible k-points. The sums over the Fermi surface are at 300 K, without spin–orbit coupling. The plasma frequency is Drude's, unscreened. All electrons are taken to have one mean free path λ, which isn't calculated. Correlations that make electrons heavier are left out."], "structure": {"cell": {"a": 4.863, "c": 11.99}, "sites": [["Sr", "2g", 0, 0.5, 0.2581], ["In", "1a", 0, 0, 0], ["In", "1b", 0.5, 0.5, 0], ["In", "1c", 0.5, 0.5, 0.5], ["In", "2g", 0, 0.5, 0.6281], ["In", "2g", 0, 0.5, 0.8607], ["Ga", "1d", 0, 0, 0.5]], "relaxed_in": "r²SCAN", "starting_structure": "a calculated one from the Alexandria database"}, "values": {"plasma_frequency_eV": 3.53, "rms_fermi_velocity_1e5_m_per_s": 8.44, "resistivity_times_mean_free_path_1e-16_ohm_m2": 36.1, "lowest_plasma_frequency_eV": 2.24, "highest_plasma_frequency_eV": 4.02, "resistivity_times_mean_free_path_along_best_axis_1e-16_ohm_m2": 28.4, "resistivity_times_mean_free_path_along_worst_axis_1e-16_ohm_m2": 78.0}, "ground_state": {"method": "r²SCAN", "program": "dft", "energy_above_hull_meV_per_atom": 21, "magnetic_order": "none"}, "notes_on_the_results": {"notes": ["The plasma frequency is 4.02 eV in the ab plane and 2.24 along c, with a root mean square of 3.53. On their own k-mesh, these sums have 0.19 states per eV and atom at the Fermi level.", "The resistivity times λ is 28.4 × 10⁻¹⁶ Ω m² in the ab plane and 78.0 along c, with a harmonic mean of 36.1."]}, "run_times": {"this_property": ["r²SCAN single point with band energies (10 atoms, 192 k-points, bands at 40 k-points): 33 s on 4 vCPUs (AMD EPYC).", "r²SCAN single point with band energies, 11 runs (10 atoms, 192 k-points): from 9 s (bands at 84 k-points) to 79 s (bands at 1,600 k-points) on 16 vCPUs (AMD EPYC), summing to 7.4 min.", "BoltzTraP2, band interpolation and Boltzmann transport, 5 runs (10 atoms, 5 bands): from 4 s (84 irreducible k-points) to 13 s (1,245 irreducible k-points) on 4 vCPUs (AMD EPYC), summing to 36 s.", "BoltzTraP2, band interpolation and Boltzmann transport (10 atoms, 5 bands, 3,200 irreducible k-points): 49 s on 32 vCPUs (Intel Xeon).", "Together these used 2.5 vCPU-hours."]}}